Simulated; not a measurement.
{"formula": "K2Co(HPO3)2·2H2O", "space_group": "C2/m", "property": "surface energy and band edges", "of": {"face": "(0 0 1)", "termination": "H, with O at 0.14 Å beneath it as cut"}, "method": {"name": "r²SCAN+U (U = 2.3 eV on Co) on a slab, with HSE06 for the band edges that are marked so", "program": "dft", "known_error": "Magnets with a gap are untested, and on ten faces of other crystals ionisation energies were on average 0.8 eV too low in r²SCAN and 0.4 eV off in HSE06, and up to 1.7 and 1.1 too low. No slab in those tests had a U."}, "notes": ["The slab was started in the crystal's magnetic order, and no other was tried at the face.", "The moments are sizes, for each element's outermost atoms, however deep those lie. Each is within a sphere whose radius is about 0.4 of its atom's shortest bond, so a change in that bond at the face changes the value by that alone.", "The cut breaks 6.0 K–O (2.79 Å) bonds per nm², for the two new faces together.", "In the slab's middle, the orbitals that have a U started from the crystal's own filling. Near its faces they went on from a thinner slab's, which had started from that too. The free atoms were slightly shaken. The outer ions' other fillings weren't searched, and one may lie lower.", "The slab is bare and stoichiometric. A learned potential (PET-OMat) chose its cut and starting positions, from which r²SCAN+U relaxed it, with its middle held. A reconstruction may have been missed.", "The remaining notes are on the crystal's structure and ground state.", "In our tests on oxides, the gap in r²SCAN with a U missed measured ones by 0.5 eV on average, and was about as often too wide as too narrow.", "r²SCAN+U can choose the wrong magnetic order, or give one to a crystal that really has none."], "caution": "Some of these results are doubtful; see the notes after them.", "values": {"surface_energy_J_per_m2": 0.13, "ionisation_energy_eV": 5.49, "electron_affinity_eV": 1.68, "ionisation_energy_hse06_eV": 6.0, "electron_affinity_hse06_eV": 0.99, "gap_at_face_eV": 3.81, "tensile_surface_stress_averaged_over_directions_N_per_m": 0.1, "outer_atoms_move_out_from_slab_middle_A": {"H": 0.02}, "moment_within_spheres_of_topmost_atoms_μB": {"Co": 2.64}, "their_moment_within_spheres_in_the_crystal_μB": {"Co": 2.64}}, "structure": {"cell": {"a": 12.585, "b": 5.318, "c": 7.32, "beta": 115.88}, "sites": [["K", "4i", 0.3373, 0, 0.2134], ["Co", "2a", 0, 0, 0], ["H", "4i", 0.2301, 0, 0.6134], ["H", "8j", 0.0316, 0.1485, 0.3513], ["P", "4i", 0.3505, 0, 0.757], ["O", "4i", 0.0151, 0, 0.7157], ["O", "4i", 0.4223, 0, 0.6343], ["O", "8j", 0.1349, 0.2636, 0.1159]], "relaxed_in": "r²SCAN+U (U = 2.3 eV on Co)", "starting_structure": "a measured one from the Crystallography Open Database", "slab": {"atoms": 114, "thickness_A": 19.8, "surface_cell": {"a": 6.83, "b": 10.16, "gamma": 105.4}}}, "ground_state": {"method": "r²SCAN+U", "program": "dft", "energy_above_hull_meV_per_atom": 45, "magnetic_order": "antiferromagnetic"}, "notes_on_the_results": {"notes": ["The face is weakly bound and r²SCAN+U lacks long-range dispersion forces, so its surface energy may be too low.", "In HSE06 the crystal and the slab may have their open shells in different states, so its band edges are less sure.", "The remaining notes are on the crystal's structure and ground state.", "The lowest calculated mixture of competing phases rests on the fitted energy of Co, with which that metal's compounds are usually off by 0.1 eV for each of its atoms, and seldom by over 0.3. Alloys and other metal-rich compounds of Co are left out in r²SCAN+U, and one of them might lower the mixture."]}, "run_times": {"this_property": ["The learned potential PET-OMat, first guess at the structure, which DFT may not use (38 atoms): 10 s on 4 vCPUs (Intel Xeon).", "The learned potential PET-OMat, screening and relaxations of candidate slabs, 4 runs: from 4.8 min (at most 96 atoms, 1 face) to 21 min (at most 200 atoms, 8 faces) on 16 vCPUs (AMD EPYC), summing to 39 min.", "r²SCAN+U relaxation in a fixed cell, 9 runs (spin-polarised): from 56 s (38 atoms, 30 k-points, 6 steps) to 4.6 min (114 atoms, 4 k-points, cell with vacuum, 8 steps) on 16 vCPUs, summing to 21 min.", "r²SCAN+U single point, 12 runs (spin-polarised): from 12 s (38 atoms, 45 k-points) to 2.8 min (114 atoms, 6 k-points, cell with vacuum) on 16 vCPUs, summing to 13 min.", "r²SCAN+U single point with band energies, 5 runs (spin-polarised): from 8 s (38 atoms, 12 k-points, bands at 1 k-point) to 6.8 min (114 atoms, 9 k-points, bands at 14 k-points, cell with vacuum) on 16 vCPUs, summing to 14 min.", "HSE06 single point with band energies (38 atoms, 12 k-points, bands at 5 k-points, spin-polarised): 49 s on 16 vCPUs (Intel Xeon).", "HSE06 single point, 3 runs (76 atoms, 4 k-points, spin-polarised, cell with vacuum): 1.7 to 8.8 min each on 16 vCPUs, summing to 12 min.", "Together these used 27 vCPU-hours.", "These runs were for 3 cuts of its faces together."]}}